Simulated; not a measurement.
{"formula": "Ba3La3Ti4NbO18", "space_group": "R3m", "property": "Bader charges", "method": {"name": "r²SCAN, with Bader's analysis of the density", "program": "our DFT code", "known_error": "In our tests on over 100 crystals, our DFT code's and VASP's mean charges of an element differed by 0.01 e in the median, and by about 0.3 e at most, in perchlorates, where our DFT code's match a calculation with all the electrons."}, "notes": ["Sites are numbered by element in the order of the structure's list, and are given only where an element's atoms differ by 0.05 e or more.", "A Bader charge is not an oxidation state: in a salt it's usually smaller, and in an alloy it also counts how the atoms share the space.", "Our own script averages the atoms' charges, and gives any maximum of the density on a bond between two like atoms of a non-metal or metalloid to those atoms.", "The remaining notes are on the crystal's structure and ground state.", "The gap in r²SCAN is typically 20 to 30% too narrow, by our tests."], "structure": {"cell": {"a": 5.624, "c": 40.892}, "sites": [["Ba", "3a", 0, 0, 0], ["Ba", "3a", 0, 0, 0.1732], ["Ba", "3a", 0, 0, 0.4464], ["La", "3a", 0, 0, 0.2721], ["La", "3a", 0, 0, 0.5481], ["La", "3a", 0, 0, 0.7234], ["Ti", "3a", 0, 0, 0.0847], ["Ti", "3a", 0, 0, 0.3605], ["Ti", "3a", 0, 0, 0.6372], ["Ti", "3a", 0, 0, 0.9134], ["Nb", "3a", 0, 0, 0.8118], ["O", "9b", 0.1628, 0.8372, 0.6125], ["O", "9b", 0.164, 0.836, 0.7765], ["O", "9b", 0.1657, 0.8343, 0.501], ["O", "9b", 0.1665, 0.8335, 0.0563], ["O", "9b", 0.168, 0.832, 0.3356], ["O", "9b", 0.1695, 0.8305, 0.8939]], "relaxed_in": "r²SCAN", "starting_structure": "a calculated one from the Alexandria database"}, "values": {"mean_charges_e": {"Ba": 1.57, "La": 2.2, "Ti": 2.31, "Nb": 2.78, "O": -1.3}, "charges_of_unlike_sites_e": {"O1": -1.31, "O2": -1.33, "O3": -1.24, "O4": -1.33, "O5": -1.32, "O6": -1.26}, "mean_basin_volumes_Å3": {"Ba": 20.1, "La": 18.3, "Ti": 6.8, "Nb": 9.0, "O": 12.3}}, "ground_state": {"method": "r²SCAN", "program": "our DFT code", "energy_above_hull_meV_per_atom": 43, "magnetic_order": "none"}, "run_times": {"this_property": ["Our DFT code, r²SCAN single point with Bader charges (29 atoms, 121 k-points): 20 s on 16 vCPUs (AMD EPYC)."]}}